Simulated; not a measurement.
{"formula": "AgZn2Ga3", "space_group": "Fddd", "property": "relaxed structure and formation energy", "method": {"name": "r²SCAN", "program": "dft", "known_error": "On alloys and other crystals with few anions or none in our tests, it missed measured formation enthalpies by 0.05 eV per atom and volumes by 1.5% on average. Its competing phases and elements may have used any of our builds. Put on one zero, their energies agreed within 0.13 meV per atom in nine of ten, but about one magnetic run in fifty ended in another state."}, "notes": ["The hull is built from a list of measured and predicted phases of these elements, in the same method. Most of those were relaxed by a learned potential and then loosely by DFT, which in a few left the potential's cell as it was.", "In our tests the cohesive energies of 22 transition metals missed by 0.4 eV per atom on average, and a compound carries its elements' errors in proportion.", "The states at the Fermi level are averaged over about 0.1 eV.", "A label such as Ga1 counts that element's sites, in the structure's order.", "The crystal's relaxation began in space group C2/c with 12 atoms in the primitive cell, and ended within 0.03 Å of the higher symmetry of space group Fddd.", "The formation energy is relative to fcc Ag, hcp Zn and α-Ga.", "Our list of phases has no other structure of this formula, so none was compared."], "values": {"formation_energy_eV_per_atom": 0.075, "energy_above_hull_meV_per_atom": 99, "cohesive_energy_eV_per_atom": 2.31, "band_gap_eV": 0.0, "states_at_fermi_level_per_eV_per_atom": 0.27, "unenhanced_sommerfeld_coefficient_mJ_per_K2_per_mol_of_atoms": 0.63, "density_g_per_cm3": 7.38, "volume_Å3_per_atom": 16.79, "magnetic_order": "none", "dimensions_of_bonding": 3, "is_polar": false, "nearest_neighbours_Å": {"Ag–Ga": 2.53, "Zn–Ga": 2.53}, "neighbours": {"Ag": "6 Ga (2 at 2.53 and 4 at 2.85 Å, the nearest two 180° apart) and 4 Zn at 2.91 Å", "Zn": "6 Ga (2 at 2.53, 2 at 2.86 and 2 at 2.91 Å), 2 Zn at 2.81 Å and 2 Ag at 2.91 Å", "Ga1": "2 Ag at 2.53 Å (180° apart), 4 Ga at 2.85 Å and 4 Zn at 2.91 Å", "Ga2": "4 Zn (2 at 2.53 and 2 at 2.86 Å, the nearest two 176° apart), 2 Ag at 2.85 Å and 4 Ga (2 at 2.85 and 2 at 2.92 Å)"}, "lowest_mixture_of_other_formulas": [{"formula": "AgZn2", "space_group": "Fd-3m", "share_of_atoms": 0.5, "formation_energy_eV_per_atom": -0.048, "structure_is_by_analogy": true}, {"formula": "Ga", "share_of_atoms": 0.5}], "energy_above_that_mixture_meV_per_atom": 99}, "structure": {"origin_choice": 2, "cell": {"a": 5.063, "b": 7.666, "c": 20.763}, "sites": [["Ag", "8a", 0.125, 0.125, 0.125], ["Zn", "16g", 0.125, 0.125, 0.2889], ["Ga", "8b", 0.125, 0.125, 0.625], ["Ga", "16g", 0.125, 0.125, 0.4565]], "relaxed_in": "r²SCAN", "before_relaxation": {"source": "a calculated one from the Alexandria database", "space_group": "C2/c", "cell": {"a": 6.225, "b": 8.174, "c": 8.699, "beta": 110.04}, "sites": [["Ag", "4e", 0, 0.1225, 0.25], ["Zn", "8f", 0.1669, 0.1253, 0.5806], ["Ga", "4e", 0, 0.6276, 0.25], ["Ga", "8f", 0.1691, 0.3733, 0.0875]]}}, "notes_on_the_results": {"notes": ["DFT reaches this structure both by itself and after a learned potential has taken the relaxation's first steps. No distortion of lower symmetry was looked for, except any that an order of spins or orbitals brings, so the crystal may be unstable against one.", "No lower state came from starting with parallel spins."]}, "run_times": {"relaxation_and_ground_state": ["The learned potential PET-MAD, first guess at the structure, which DFT may not use (12 atoms): 15 s on 4 vCPUs (AMD EPYC).", "r²SCAN single point, 4 runs (12 atoms): from 12 s (168 k-points, light settings) to 15 s (45 k-points, spin-polarised) on 4 vCPUs (AMD EPYC), summing to 54 s.", "r²SCAN single point, 4 runs (12 atoms, 168 k-points, spin-polarised, light settings): 9 to 11 s each on 16 vCPUs (AMD EPYC), summing to 40 s.", "r²SCAN relaxation, 7 runs (12 atoms): from 9 s (75 k-points, 7 steps) to 78 s (432 k-points, 17 steps) on 16 vCPUs (AMD EPYC), summing to 4.6 min.", "r²SCAN single point with band energies (12 atoms, 216 k-points, bands at 340 k-points): 22 s on 16 vCPUs (AMD EPYC).", "Together these used 95 vCPU-minutes."]}}